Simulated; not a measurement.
{"formula": "USb2O6", "space_group": "C2/m", "property": "electric field gradients and quadrupole couplings", "method": {"name": "r²SCAN+rVV10", "program": "dft", "known_error": "In our tests on 74 crystals, 83 quadrupole couplings of various elements lay typically 10% from the measured ones, and within 25% four times in five, though small ones can be far off."}, "notes": ["The gradients are for atoms at rest. Vzz is the tensor's principal value of largest size. A coupling is the size of eQVzz/h, for the isotope's tabulated quadrupole moment Q (Stone, IAEA, INDC(NDS)-0833, 2021). A site's number counts its element's sites in the structure's order. The gradients are calculated with harder PAW data than usual, which can change the gradients at elements other than U by about a tenth.", "Spin–orbit coupling is left out, which can move the gradients at and beside U and Sb. In our tests it moved some heavy elements' by next to nothing, and Bi's in Bi₂Se₃ by over half.", "The remaining notes are on the crystal's structure and ground state.", "Where empty 5f levels set the gap, that in r²SCAN+rVV10 can be far narrower than a hybrid functional's, and we haven't tested it against measurement.", "With spin–orbit coupling a gap in r²SCAN+rVV10 is usually too narrow, so it needn't be nearer the real one than the gap without."], "structure": {"cell": {"a": 13.542, "b": 3.975, "c": 5.054, "beta": 103.96}, "sites": [["U", "2a", 0, 0, 0], ["Sb", "4i", 0.3085, 0, 0.2646], ["O", "4i", 0.0837, 0, 0.3402], ["O", "4i", 0.1962, 0, 0.9039], ["O", "4i", 0.4321, 0, 0.1277]], "relaxed_in": "r²SCAN+rVV10", "starting_structure": "a measured one from the Crystallography Open Database"}, "values": {"sites": {"U": {"Vzz_1e21_V_per_m2": -82.8, "asymmetry": 0.61, "Vzz_axis": "along b"}, "Sb": {"Vzz_1e21_V_per_m2": -40.9, "asymmetry": 0.22, "isotope": "121Sb", "quadrupole_coupling_size_MHz": 537, "highest_NQR_line_MHz": 159}, "O1": {"Vzz_1e21_V_per_m2": 1.52, "asymmetry": 0.35, "isotope": "17O", "quadrupole_coupling_size_MHz": 0.94, "highest_NQR_line_MHz": 0.276}, "O2": {"Vzz_1e21_V_per_m2": -5.0, "asymmetry": 0.42, "isotope": "17O", "quadrupole_coupling_size_MHz": 3.1, "highest_NQR_line_MHz": 0.899}, "O3": {"Vzz_1e21_V_per_m2": 6.82, "asymmetry": 0.61, "isotope": "17O", "quadrupole_coupling_size_MHz": 4.22, "highest_NQR_line_MHz": 1.19}}}, "ground_state": {"method": "r²SCAN+rVV10", "program": "dft", "energy_above_hull_meV_per_atom": 7, "magnetic_order": "none"}, "run_times": {"this_property": ["r²SCAN+rVV10 single point with electric field gradients (9 atoms, 336 k-points, 800 eV cutoff): 50 s on 4 vCPUs (AMD EPYC)."]}}